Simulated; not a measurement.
{"formula": "C8H14NO7V", "space_group": "P-1", "property": "Bader charges", "method": {"name": "r²SCAN+rVV10, with Bader's analysis of the density", "program": "our DFT code", "known_error": "In our tests on over 100 crystals, our DFT code's and VASP's mean charges of an element differed by 0.01 e in the median, and by about 0.3 e at most, in perchlorates, where our DFT code's match a calculation with all the electrons."}, "notes": ["Sites are numbered by element in the order of the structure's list, and are given only where an element's atoms differ by 0.05 e or more.", "A Bader charge is not an oxidation state: in a salt it's usually smaller, and in an alloy it also counts how the atoms share the space.", "Our own script averages the atoms' charges, and gives any maximum of the density on a bond between two like atoms of a non-metal or metalloid to those atoms.", "The remaining notes are on the crystal's structure and ground state.", "In a crystal of molecules, the gap in r²SCAN+rVV10 was typically 35 to 45% narrower than by G₀W₀ in our tests."], "structure": {"cell": {"a": 7.443, "b": 9.104, "c": 9.796, "alpha": 65.41, "beta": 86.38, "gamma": 67.34}, "sites": [["N", "2i", 0.1354, 0.2448, 0.338], ["H", "2i", -0.0106, 0.7768, 0.4584], ["H", "2i", 0.0471, 0.6631, 0.8608], ["H", "2i", 0.0434, 0.4882, 0.1489], ["H", "2i", 0.072, 0.5601, 0.6055], ["H", "2i", 0.0689, 0.0411, 0.3354], ["H", "2i", 0.1566, 0.7142, 0.616], ["H", "2i", 0.1542, 0.8214, 0.0625], ["H", "2i", 0.2044, 0.3054, 0.1146], ["H", "2i", 0.2584, 0.4059, 0.3661], ["H", "2i", 0.2315, -0.0207, 0.4954], ["H", "2i", 0.3481, 0.1844, 0.506], ["H", "2i", 0.3182, 0.0144, 0.3149], ["H", "2i", 0.4243, 0.233, 0.321], ["H", "2i", 0.4654, 0.5572, 0.1387], ["V", "2i", 0.282, 0.175, 0.8441], ["C", "2i", 0.0337, 0.6976, 0.5791], ["C", "2i", 0.0797, 0.3519, 0.1718], ["C", "2i", 0.1928, 0.0555, 0.3736], ["C", "2i", 0.3046, 0.2688, 0.3862], ["C", "2i", 0.2901, 0.8385, 0.0255], ["C", "2i", 0.3105, 0.8501, 0.8653], ["C", "2i", 0.4448, 0.6851, 0.29], ["C", "2i", 0.4644, 0.6795, 0.1345], ["O", "2i", 0.056, 0.2912, 0.7837], ["O", "2i", 0.2927, 0.9923, 0.0238], ["O", "2i", 0.3081, 0.7365, 0.8309], ["O", "2i", 0.3285, 0.644, 0.3731], ["O", "2i", 0.3325, 0.9926, 0.7719], ["O", "2i", 0.3606, 0.3019, 0.9098], ["O", "2i", 0.4375, 0.2487, 0.6864]], "relaxed_in": "r²SCAN+rVV10", "starting_structure": "a measured one from the Crystallography Open Database"}, "values": {"mean_charges_e": {"N": -1.06, "H": 0.09, "V": 2.27, "C": 0.68, "O": -1.13}, "charges_of_unlike_sites_e": {"C1": 0.25, "C2": 0.21, "C3": 0.25, "C4": 0.22, "C5": 0.53, "C6": 1.71, "C7": 1.73, "C8": 0.53, "O1": -0.82, "O2": -1.13, "O3": -1.25, "O4": -1.22, "O5": -1.21, "O6": -1.09, "O7": -1.18}, "mean_basin_volumes_Å3": {"N": 7.3, "H": 5.9, "V": 7.1, "C": 7.5, "O": 16.3}}, "ground_state": {"method": "r²SCAN+rVV10", "program": "our DFT code", "energy_above_hull_meV_per_atom": 175, "magnetic_order": "none"}, "notes_on_the_results": {"notes": ["The remaining notes are on the crystal's structure and ground state.", "Its volume ends 5% smaller than in the measured structure from which it began. The calculation leaves out thermal and zero-point expansion."]}, "run_times": {"this_property": ["Our DFT code, r²SCAN+rVV10 single point with Bader charges (62 atoms, 80 k-points): 57 s on 16 vCPUs (Intel Xeon)."]}}